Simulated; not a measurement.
{"formula": "MgIn", "space_group": "Cm", "property": "plasma frequency and Fermi velocity", "method": {"name": "r²SCAN", "program": "The DFT code and BoltzTraP2 26.3.1", "known_error": "In our tests on 28 metals, its plasma frequencies missed the measured ones by 13% in the median and were mostly too high, most of all in the magnets Fe and FeSn, at 1.7 and 2.6 times the measured."}, "notes": ["BoltzTraP2 interpolated the bands from 3302 irreducible k-points. The sums over the Fermi surface are at 300 K, without spin–orbit coupling. The plasma frequency is Drude's, unscreened. All electrons are taken to have one mean free path λ, which isn't calculated. Correlations that make electrons heavier are left out."], "caution": "The crystal's structure or ground state is in some doubt; see the notes after the results.", "structure": {"cell": {"a": 11.238, "b": 3.361, "c": 7.839, "beta": 108.39}, "sites": [["Mg", "2a", 0, 0, 0], ["Mg", "2a", 0.0576, 0, 0.6065], ["Mg", "2a", 0.367, 0, 0.2668], ["In", "2a", 0.3422, 0, 0.6595], ["In", "2a", 0.6477, 0, 0.3317], ["In", "2a", 0.7186, 0, 0.936]], "relaxed_in": "r²SCAN", "starting_structure": "a calculated one from the Alexandria database"}, "values": {"plasma_frequency_eV": 7.25, "rms_fermi_velocity_1e5_m_per_s": 10.9, "resistivity_times_mean_free_path_1e-16_ohm_m2": 10.9, "lowest_plasma_frequency_eV": 6.26, "highest_plasma_frequency_eV": 7.73, "resistivity_times_mean_free_path_along_best_axis_1e-16_ohm_m2": 9.72, "resistivity_times_mean_free_path_along_worst_axis_1e-16_ohm_m2": 13.7}, "ground_state": {"method": "r²SCAN", "program": "dft", "energy_above_hull_meV_per_atom": 49, "magnetic_order": "none"}, "notes_on_the_results": {"notes": ["The plasma frequency is 7.73 eV at 5° from c, 7.67 along b and 6.26 at 5° from the normal to the bc plane, with a root mean square of 7.25. On their own k-mesh, these sums have 0.39 states per eV and atom at the Fermi level.", "The resistivity times λ is 9.72 × 10⁻¹⁶ Ω m² at 6° from c, 10.2 along b and 13.7 at 6° from the normal to the bc plane, with a harmonic mean of 10.9.", "The remaining notes are on the crystal's structure and ground state.", "The crystal lies 49 meV per atom above another structure of this formula, a measured one (COD 1538230) in space group P4/mmm."]}, "run_times": {"this_property": ["r²SCAN single point with band energies, 8 runs (6 atoms, 400 k-points): from 14 s (bands at 427 k-points) to 47 s (bands at 1,171 k-points) on 16 vCPUs (Intel Xeon), summing to 3.7 min.", "BoltzTraP2, band interpolation and Boltzmann transport, 3 runs (6 atoms, 6 bands): from 15 s (157 irreducible k-points) to 19 s (427 irreducible k-points) on 4 vCPUs (AMD EPYC), summing to 52 s.", "BoltzTraP2, band interpolation and Boltzmann transport (6 atoms, 6 bands, 3,302 irreducible k-points): 33 s on 32 vCPUs (AMD EPYC).", "Together these used 80 vCPU-minutes."]}}